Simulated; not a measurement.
{"formula": "SnO2", "space_group": "P4_2/mnm", "property": "point defect", "of": {"defect": "interstitial Mg"}, "method": {"name": "HSE06 supercell at one k-point, with the atoms relaxed from where r²SCAN left them after a search in PBEsol, and corrected for its size, with r²SCAN's changes of energy in a larger supercell of 144 atoms", "program": "VASP 6.6.1, with our DFT code for the band gap and the permittivities, and pydefect 0.10.1 for the correction", "known_error": "This sort of defect wasn't checked systematically, but donors' levels deeper than 0.1 eV were 0.3 eV from measured ones on average, and anion vacancies' 0.5 eV; those tests had no larger supercell and no relaxation in the hybrid. This method failed a later check on impurities of many sorts, though it would have passed without the cases in Ge. It missed 11 of 52 measured levels, and we allowed at most a fifth. With each missed one put at a band edge, it was off by 17% of the gap on average, and a guess of mid-gap by 24%. That leaves out 54 more, which it hadn't settled or hadn't been run for. Of the 33 in hosts other than Ge it missed 2, and was off by 9%, against that guess's 24%."}, "notes": ["Charges from +2 to 0 were calculated, in a supercell of 72 atoms whose images lie 9.5 Å apart. There, at one mean-value k-point, away from Γ, VASP relaxed eight defect structures with PBEsol, and then, with r²SCAN, the best at each charge that the defect held. A relaxation stops, often at its first step in the second functional, once it is predicted to gain under 4 meV more in the first or 8 meV in the second, and that gain is counted. One that runs out of steps may have up to 50 meV left. The size correction (after Kumagai and Oba) uses a static permittivity of 9.6 to 11.9 by axis.", "Only its likeliest places were calculated, so a lower one may have been missed. Only the nearest neighbours are listed, so longer bonds may be left out.", "The remaining notes are on the crystal's structure and ground state.", "The gap of an oxide of Zn, Cd, In or tetravalent Sn in r²SCAN is often half the real one."], "caution": "Some of these results are doubtful; see the notes after them.", "values": {"host_band_gap_eV": 2.84, "stable_charges": [2, 1, 0], "further_charges_may_be_stable": true, "transition_levels": [{"charges": "+2/+1", "above_valence_band_eV": 2.74, "below_conduction_band_eV": 0.1, "kind": "shallow donor"}, {"charges": "+1/0", "above_valence_band_eV": 2.81, "below_conduction_band_eV": 0.03, "kind": "shallow donor"}]}, "structure": {"cell": {"a": 4.76, "c": 3.201}, "sites": [["Sn", "2a", 0, 0, 0], ["O", "4f", 0.3059, 0.3059, 0]], "relaxed_in": "r²SCAN", "starting_structure": "a measured one from the Crystallography Open Database"}, "ground_state": {"method": "r²SCAN", "program": "our DFT code", "energy_above_hull_meV_per_atom": 0, "magnetic_order": "none"}, "notes_on_the_results": {"notes": ["VASP then relaxed the perfect cell and two of the defect's structures in HSE06, on the same lattice. The perfect cell's atoms hardly moved. The valence-band top is the perfect cell's highest level, moved by r²SCAN's step from its k-point to the true top, and the gap of 2.8 eV is HSE06's by our DFT code. These values leave out spin–orbit coupling, which hardly changes the ground state's gap.", "With r²SCAN, VASP also relaxed the states that are stable or nearly so in a larger supercell, of 144 atoms whose images lie 13.5 Å apart, and corrected them likewise. That changed their energies by +0.02 eV at +2. HSE06 wasn't run in that cell, and its energies at those charges are given the same changes.", "As the Fermi level rises through the gap, the defect's charge goes from +2 to +1, then 0. (+2/+1) is shallow: no deeper state of its electron was found, and a hydrogen-like model with a calculated band mass of 0.22 free-electron masses binds it by roughly 0.099 eV. (+1/0) is shallow: no deeper state of its electron was found, and a hydrogen-like model with a calculated band mass of 0.22 free-electron masses binds it by roughly 0.025 eV. No negative state was found to be stable in the gap.", "Counting from the valence-band top, the study from r²SCAN's energies, in the same gap, has (+2/+1) shallow, about 0.099 eV from the conduction-band bottom by a hydrogen-like model; (+1/0) shallow, about 0.025 eV from the conduction-band bottom by a hydrogen-like model.", "At a charge of +2, it has 6 O at 1.90 to 2.14 Å.", "In HSE06 some of the charge is in a band at a charge of +1, so that state is left out.", "The defect's own relaxation in HSE06 gained 0.01 eV at +2.", "No run was made at a negative charge, since the search stops where PBEsol shows no level of the defect's own for more electrons, so such a state isn't ruled out.", "These further numbers aren't settled. A state at a charge of +1 isn't counted, since some of the charge is in a band. If it is counted, then by HSE06's own states, at +2 and +1, (+2/+1) lies 0.34 eV inside the conduction band. The energy of so spread an electron depends on the cell. At its one k-point, the perfect crystal's lowest empty level lies 1.02 eV above the conduction-band bottom, and the electron gains up to 0.15 eV by exchange with itself.", "A shallow level's depth isn't the hybrid's own, since the model takes its mass and permittivity from the study in r²SCAN. HSE06 often makes so wide a gap too narrow, by a few tenths of an eV or, in the widest, by over 2 eV, so levels may lie further from one edge or both than is given, and one just inside the true gap may be missed.", "The functionals r²SCAN and HSE06 agree that this defect can turn positive (a donor level), and that it is stable at a charge of +2, +1 and 0. A level counts here however deep it is, and needn't dope the crystal. Further charges may be stable in each. Of the levels that can be compared, (+2/+1) differs most: r²SCAN and HSE06 make it shallow by the same hydrogen-like model, and differ by under 1% of the gap. These results aren't independent: the hybrid starts from r²SCAN's structures and spins and tries no other charge, and r²SCAN takes HSE06's band edges. The defect wasn't calculated in DD-RSH-CAM.", "Across a series of dopants between the atoms in this crystal, r²SCAN and HSE06 agree on the trend of the levels that both give as values. Among 9 dopants, 13 pairs of those levels have the same charges and lie at least 5% of the gap apart in some functional, and both put 13 of these pairs in the same order. That leaves out any level that one of them doesn't settle, on which they may agree less. On whether a dopant can turn positive, negative, both or neither anywhere in the gap, they agree for 8 of the 8 whose stable charges both give. DD-RSH-CAM has too few of those levels to be compared."]}, "run_times": {"this_property": ["Our DFT code, r²SCAN single point (6 atoms, 175 k-points): 2 s on 4 vCPUs (AMD EPYC).", "Our DFT code, HSE06 single point (6 atoms, 175 k-points): 9 s on 16 vCPUs (AMD EPYC).", "Our DFT code, r²SCAN single point with band energies (6 atoms, 250 k-points, bands at 4 k-points): 5 s on 4 vCPUs (AMD EPYC).", "Our DFT code, r²SCAN DFPT Γ-point phonons, permittivity and Born charges with their ground state (6 atoms, 192 k-points, further k-points of its own for the field's response): 4 s on one H100 GPU.", "pydefect, finite-size charge corrections, 9 runs: 2 to 3 s each on 4 vCPUs, summing to 20 s.", "Its runs, timed or not, include those on the perfect crystal, and the semilocal search for the defect's structures."]}}